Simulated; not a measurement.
{"formula": "Pd12Pt3Ag", "space_group": "P4/mmm", "property": "Bader charges", "method": {"name": "r²SCAN, with Bader's analysis of the density", "program": "our DFT code", "known_error": "In our tests on over 100 crystals, our DFT code's and VASP's mean charges of an element differed by 0.01 e in the median, and by about 0.3 e at most, in perchlorates, where our DFT code's match a calculation with all the electrons."}, "notes": ["Sites are numbered by element in the order of the structure's list, and are given only where an element's atoms differ by 0.05 e or more.", "A Bader charge is not an oxidation state: in a salt it's usually smaller, and in an alloy it also counts how the atoms share the space.", "Our own script averages the atoms' charges, and gives any maximum of the density on a bond between two like atoms of a non-metal or metalloid to those atoms.", "Electrons between the atoms, as in an electride, count as an atom's unless the density has a maximum there.", "The values leave out spin–orbit coupling.", "The remaining notes are on the crystal's structure and ground state.", "The magnetic orders were compared without spin–orbit coupling, which is strong on Pt, and can change which is lowest."], "caution": "The crystal's structure or ground state is in some doubt; see the notes after the results.", "structure": {"cell": {"a": 3.923, "c": 15.728}, "sites": [["Pd", "1a", 0, 0, 0], ["Pd", "1b", 0, 0, 0.5], ["Pd", "2g", 0, 0, 0.2488], ["Pd", "4i", 0, 0.5, 0.1245], ["Pd", "4i", 0, 0.5, 0.3725], ["Pt", "1c", 0.5, 0.5, 0], ["Pt", "2h", 0.5, 0.5, 0.2478], ["Ag", "1d", 0.5, 0.5, 0.5]], "relaxed_in": "r²SCAN", "starting_structure": "a calculated one from the Alexandria database"}, "values": {"mean_charges_e": {"Pd": 0.04, "Pt": -0.22, "Ag": 0.14}, "charges_of_unlike_sites_e": {"Pd1": 0.08, "Pd2": -0.05, "Pd3": 0.07, "Pd4": 0.08, "Pd5": 0.01}, "mean_basin_volumes_Å3": {"Pd": 14.7, "Pt": 16.9, "Ag": 14.9}}, "ground_state": {"method": "r²SCAN", "program": "our DFT code", "energy_above_hull_meV_per_atom": 13, "magnetic_order": "ferromagnetic", "kind_of_order_is_decided_in_this_method": false}, "notes_on_the_results": {"notes": ["The remaining notes are on the crystal's structure and ground state.", "The magnetic order is undecided, since the lowest states are too close to rank with confidence. DFT often gives a metal weak moments that the real one lacks, so this one's may not be real.", "Spin–orbit coupling takes the ground state's largest spin moment from 0.44 to 0.30 μB."]}, "run_times": {"this_property": ["Our DFT code, r²SCAN single point with Bader charges (16 atoms, 1,152 k-points, spin-polarised): 2.8 min on 16 vCPUs (Intel Xeon)."]}}